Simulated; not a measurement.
{"formula": "NiAl5", "space_group": "P4/mmm", "property": "orbital make-up of the electronic states", "method": {"name": "r²SCAN, with Löwdin's projections of the states", "program": "our DFT code", "known_error": "In our tests on 61 crystals, our DFT code and VASP agreed within 0.05 eV on a centre and 1 point on a share nine times in ten, but another choice of orbitals often changes a share by 10 to 60% of itself, and typically moves a centre by 0.1 eV, or by 0.3 for an early metal's d and 0.7 for a metal's p."}, "notes": ["Our DFT code projects the states on free atoms' orbitals, made orthogonal by Löwdin's method, and our own script averages over energy, so counts and shares are approximate.", "A shell's centre is the mean energy of the middle 80% of its filled states, over all its element's atoms, and its marks are the means around their 10% and 90% points. Its count includes its share of the bonds, so a formally empty shell has one too.", "Energies are from the Fermi level, and states are counted down to −12 eV, or −17 for Al 3p. A shell may have gaps between its marks, so its centre is a mean and needn't be a level. Weight in a distant band can pull a mark far out, and the centre too.", "Densities of states are of both spins, and are converged to about 5%, except beside narrow peaks and in dips. Those at the Fermi level are averaged over about 0.1 eV, so beside a steep edge they take in its tail.", "The rest of the states lies in shells that aren't named, such as most elements' outer s, or in no orbital, as between the atoms. Most metals' empty p shells aren't projected on, so their neighbours' counts and shares take in part of that weight."], "structure": {"cell": {"a": 2.787, "c": 11.246}, "sites": [["Ni", "1a", 0, 0, 0], ["Al", "1d", 0.5, 0.5, 0.5], ["Al", "2g", 0, 0, 0.3175], ["Al", "2h", 0.5, 0.5, 0.1343]], "relaxed_in": "r²SCAN", "starting_structure": "a calculated one from the Alexandria database"}, "values": {"filled_shells": {"Ni 3d": {"electrons_per_atom": 8.9, "centre_eV": -2.62, "lower_mark_eV": -4.3, "upper_mark_eV": -1.3}, "Al 3p": {"electrons_per_atom": 2.1, "centre_eV": -4.53, "lower_mark_eV": -9.0, "upper_mark_eV": -0.9}}, "states_at_the_fermi_level_per_eV_per_atom": 0.32, "mean_states_per_eV_per_atom_in_ranges_from_the_fermi_level": {"−1.5 to 0 eV": 0.39, "−0.3 to 0 eV": 0.35, "0 to 0.3 eV": 0.34, "0 to 1.5 eV": 0.37}, "shares_at_the_fermi_level_percent": {"Al 3p": 53, "Ni 3d": 19, "the rest": 28}, "states_at_the_fermi_level_per_eV_per_atom_of_its_element": {"Ni 3d": 0.37, "Al 3p": 0.21}}, "ground_state": {"method": "r²SCAN", "program": "our DFT code", "energy_above_hull_meV_per_atom": 65, "magnetic_order": "none"}, "notes_on_the_results": {"notes": ["Within 1.5 eV of the Fermi level the density of states, per eV and atom and averaged over about 0.1 eV, is highest (0.45) at −1.05 eV. Within 1.5 eV of the Fermi level it is lowest (0.32) at the Fermi level.", "The remaining notes are on the crystal's structure and ground state.", "Another structure of this formula, one built by analogy with a form of NiGa₅, in space group I4/mcm, lies 39 meV per atom below the crystal."]}, "run_times": {"this_property": ["Our DFT code, r²SCAN single point with density of states (6 atoms, 676 k-points, 3,174-point k-mesh for the density of states): 27 s on 4 vCPUs (Intel Xeon)."]}}